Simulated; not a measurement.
{"material": "amorphous Sb₅₁Se₄₉", "family": "selector and phase-change alloys", "design": {"base": "Sb", "second": "Se", "second_percent": 49, "third": null, "third_percent": 0, "fourth": null, "fourth_percent": 0}, "nominal_atomic_percent": {"Sb": 51.0, "Se": 49.0}, "method": "One cell of this glass, which learned potentials quenched from the melt and DFT then relaxed. One cell's values scatter about the glass's. The melts were cooled under a load, which was chosen to bring six trial glasses near their measured densities. So fast a quench leaves more disorder than a real glass has, and the composition may really crystallise or unmix. VASP then calculated the cells in r²SCAN+rVV10 at one k-point, without spin. A cell counts as relaxed if no force is over 0.15 eV/Å. A learned potential proposes how the ions follow a strain or a field, and directions in which it slides are pinned. That can leave one cell's modulus a fifth too high. The moduli are Voigt's averages, an upper bound. Neighbours are counted within 0.4 Å of the sum of their covalent radii but not across four-membered rings, and their means are over the atoms. The mean bond length averages each kind of bond's median. The formation energy is from the elements' crystals and molecules, whose runs had their own cutoff and k-meshes, with no correction. The electrons' responses are plain r²SCAN's. The spectrum is of independent electrons on a finer mesh, with the empty bands raised by HSE06's shift. Tauc's line is fitted where α is 100,000 to 400,000 per cm. The index is at 1550 nm, from that spectrum alone. The index leaves out the defects' absorption, below the Tauc gap or under 0.25 eV in r²SCAN. A nearly gapless cell's index can be a fifth from the others'.", "check_against_measurements": {"summary": "Against measurements on chalcogenide films and glasses, this method's mean error, and its root-mean-square error in a change, were: density 3% low and 4% (32 cases, and 1 with no value); Young's modulus 14% low and 20% (32 cases); index 7% high and 11% (18 cases); dielectric constant κ 4% high and 24% (8 cases, and 2 with no value); Tauc gap 22% low and 29% (27 cases). Over amorphous materials of all sorts, they were 1% high and 2% for 50 bond lengths, and 1% high and 13% for 53 coordination numbers. Between like materials the Tauc gap did no better than predicting no change. There were too few cases to judge dielectric constant κ. No formation energy or thermal conductivity was compared.", "properties": {"density": {"bar": "met", "least_change_taken_as_resolved": "10%"}, "Young's modulus": {"bar": "missed, with an error in a change of 20%, against a bar of 13% and 44% for predicting no change", "least_change_taken_as_resolved": "22%"}, "refractive index": {"bar": "missed, with an error in a change of 11%, against a bar of 3.5% and 22% for predicting no change", "least_change_taken_as_resolved": "13%"}, "mean bond length": {"bar": "missed, with an error in a change of 2.7% among films, against a bar of 2% and 22% for predicting no change", "least_change_taken_as_resolved": "4%"}, "mean coordination number": {"bar": "missed, with an error in a change of 13% (15% among films), against a bar of 10% and 69% for predicting no change", "least_change_taken_as_resolved": "17%"}}, "failed": {"Tauc gap, between like materials": "an error in a change of 29%, against a bar of 9% and 24% for predicting no change"}}, "atoms_in_the_cell": {"Sb": 50, "Se": 48}, "density_g_per_cm3": 5.468, "youngs_modulus_gpa": 24.074, "mean_coordination": 2.673, "mean_bond_length_angstrom": 2.704, "formation_energy_ev_per_atom": -0.122, "static_dielectric_constant": 32.782, "refractive_index": 4.05, "tauc_gap_ev": 0.888, "bulk_modulus_gpa": 17.663, "shear_modulus_gpa": 9.457, "electronic_dielectric_constant": 14.576, "hse06_gap_between_levels_at_gamma_ev": 0.804, "failures": [], "structure_from_the_learned_potential": {"cubic_cell_side_angstrom": 14.234, "positions_angstrom": {"Sb": [[9.423, 13.204, 11.015], [7.558, 6.847, 14.077], [1.759, 9.416, 12.372], [8.253, 2.436, 11.489], [6.171, 9.804, 10.094], [3.346, 8.258, 8.392], [1.038, 9.565, 3.849], [13.849, 2.076, 9.101], [5.779, 5.337, 9.88], [6.225, 4.852, 6.127], [10.252, 2.657, 13.543], [0.996, 12.349, 9.82], [14.155, 4.348, 1.77], [4.613, 10.645, 0.238], [6.284, 8.429, 3.403], [1.976, 5.828, 13.042], [6.759, 13.344, 12.272], [9.026, 2.87, 5.202], [7.728, 6.533, 8.043], [11.97, 10.449, 10.036], [1.53, 13.384, 0.646], [10.551, 0.626, 6.188], [13.351, 6.819, 7.202], [5.545, 14.206, 2.067], [7.438, 3.214, 1.434], [1.544, 12.718, 6.464], [1.781, 6.118, 6.225], [9.956, 6.792, 2.556], [3.704, 5.609, 3.111], [12.509, 4.591, 4.704], [12.402, 9.003, 0.325], [0.501, 8.882, 8.688], [8.706, 10.293, 7.555], [10.141, 12.475, 0.661], [10.107, 10.334, 4.065], [9.27, 3.895, 9.152], [12.554, 3.44, 11.943], [5.011, 1.615, 5.322], [4.066, 2.467, 12.584], [6.491, 4.075, 13.042], [13.001, 14.159, 2.725], [3.296, 1.405, 8.855], [12.189, 10.28, 6.16], [10.993, 1.564, 8.91], [3.317, 13.763, 4.283], [13.362, 5.704, 13.581], [10.587, 7.317, 11.708], [4.99, 10.926, 4.32], [13.095, 1.96, 0.684], [12.89, 1.744, 5.019]], "Se": [[5.018, 2.655, 2.14], [2.396, 4.178, 0.804], [3.95, 13.442, 13.962], [11.128, 3.69, 2.748], [2.399, 10.055, 6.047], [1.464, 7.013, 3.412], [0.816, 8.76, 0.458], [10.067, 10.793, 11.812], [9.462, 7.987, 4.964], [0.404, 11.6, 12.283], [1.84, 0.897, 2.662], [6.338, 8.754, 7.535], [7.511, 2.607, 7.385], [8.041, 7.395, 11.364], [6.368, 11.457, 2.093], [4.77, 7.106, 5.113], [13.168, 13.913, 10.041], [10.899, 8.295, 9.136], [3.78, 10.667, 9.354], [10.985, 14.193, 13.026], [9.915, 5.567, 13.936], [0.507, 4.885, 8.246], [8.222, 11.607, 5.373], [0.614, 1.297, 6.686], [7.569, 0.203, 0.303], [4.878, 8.048, 1.225], [2.351, 3.997, 4.741], [10.479, 4.799, 6.317], [12.405, 8.045, 2.7], [8.994, 8.795, 1.091], [12.564, 11.534, 1.061], [4.384, 7.391, 10.699], [11.073, 11.878, 7.94], [2.881, 10.946, 2.644], [7.047, 0.337, 4.344], [5.361, 1.856, 10.365], [11.512, 5.223, 10.328], [4.732, 14.092, 7.354], [0.101, 7.846, 11.075], [2.527, 4.057, 11.195], [4.267, 4.615, 7.842], [13.578, 12.233, 5.098], [0.753, 1.061, 13.347], [10.356, 14.043, 2.735], [7.299, 5.599, 2.533], [2.886, 13.856, 10.689], [7.352, 12.003, 8.999], [6.801, 10.781, 12.926]]}}, "structure_relaxed_by_dft": {"cubic_cell_side_angstrom": 14.422, "positions_angstrom": {"Sb": [[9.472, 13.445, 11.219], [7.591, 6.949, 0.145], [1.825, 9.475, 12.413], [8.438, 2.545, 11.663], [6.212, 9.856, 10.183], [3.31, 8.336, 8.416], [1.105, 9.619, 4.096], [14.031, 1.922, 9.216], [5.914, 5.43, 10.003], [6.251, 4.929, 6.214], [10.325, 3.127, 13.768], [1.128, 12.431, 9.904], [14.21, 4.205, 1.706], [4.809, 10.859, 0.295], [6.309, 8.453, 3.632], [2.041, 5.796, 13.274], [6.87, 13.532, 12.619], [8.962, 2.742, 5.279], [7.786, 6.623, 8.093], [12.07, 10.556, 10.134], [1.659, 13.497, 0.647], [10.889, 0.785, 6.192], [13.469, 6.647, 7.412], [5.641, 0.015, 2.129], [7.575, 3.223, 1.445], [1.501, 13.355, 6.618], [1.687, 6.057, 6.367], [10.272, 7.085, 2.761], [3.55, 5.626, 3.194], [12.132, 5.03, 4.378], [12.726, 9.268, 0.23], [0.416, 8.888, 8.724], [8.814, 10.515, 7.613], [10.456, 12.622, 0.572], [10.441, 10.621, 4.162], [9.4, 3.955, 9.238], [12.669, 3.555, 12.125], [4.856, 1.612, 5.43], [4.288, 2.458, 12.803], [6.645, 4.182, 13.226], [13.277, 14.372, 2.812], [3.349, 1.533, 9.087], [12.503, 10.587, 6.308], [11.137, 1.609, 8.941], [3.253, 13.927, 4.289], [13.577, 5.737, 13.753], [10.579, 7.454, 11.788], [4.914, 10.927, 4.452], [13.303, 1.742, 0.49], [12.983, 2.147, 4.773]], "Se": [[5.137, 2.747, 2.11], [2.284, 4.127, 0.888], [4.079, 13.493, 14.087], [11.142, 3.172, 2.886], [2.494, 10.124, 6.198], [1.364, 7.077, 3.441], [0.906, 8.889, 0.36], [10.136, 10.996, 11.879], [9.847, 8.259, 5.112], [0.545, 11.709, 12.364], [1.944, 0.92, 2.565], [6.394, 8.854, 7.678], [7.625, 2.581, 7.562], [8.054, 7.389, 11.482], [6.372, 11.63, 2.272], [4.731, 7.063, 5.232], [13.384, 13.939, 9.972], [10.949, 8.442, 9.209], [3.738, 10.709, 9.473], [11.017, 0.012, 13.177], [10.139, 5.771, 14.179], [0.614, 4.846, 8.469], [8.494, 11.834, 5.379], [0.632, 1.447, 6.742], [7.745, 0.187, 0.462], [5.121, 8.091, 1.343], [2.232, 3.984, 4.804], [10.283, 4.925, 6.173], [12.631, 8.366, 2.626], [9.12, 8.885, 1.262], [12.929, 11.809, 0.896], [4.465, 7.444, 10.772], [11.176, 12.051, 8.052], [2.917, 10.856, 2.709], [6.944, 0.315, 4.512], [5.503, 1.896, 10.537], [11.652, 5.363, 10.5], [4.61, 14.345, 7.488], [0.057, 7.975, 11.17], [2.639, 4.022, 11.453], [4.373, 4.665, 7.978], [13.819, 12.536, 5.192], [0.879, 0.95, 13.475], [10.642, 14.146, 2.694], [7.595, 5.683, 2.564], [2.942, 14.041, 10.799], [7.401, 12.107, 9.098], [6.993, 10.975, 13.18]]}}, "run_times": ["melt and quench on a learned NEP in LAMMPS, and an anneal on PET-MAD-S 1.6, 6 runs (98 to 102 atoms): 981 to 1,032 s each on 4 vCPUs (AMD EPYC).", "r²SCAN+rVV10 relaxation in VASP, 6 runs (98 to 102 atoms): 551 to 1,735 s each on 16 vCPUs (AMD EPYC).", "r²SCAN response to a field in VASP, 3 runs (98 to 102 atoms): 1,945 to 3,899 s each on 16 vCPUs (AMD EPYC).", "r²SCAN+rVV10 force constants in VASP, 3 runs (98 to 102 atoms): 351 to 655 s each on 16 vCPUs (AMD EPYC, Intel Xeon).", "r²SCAN+rVV10 elastic constants in VASP, 6 runs (98 to 102 atoms): 461 to 1,263 s each on 16 vCPUs (AMD EPYC, Intel Xeon).", "HSE06 levels in VASP, 4 runs (98 to 102 atoms): 145 to 247 s each on 16 vCPUs (AMD EPYC, Intel Xeon).", "r²SCAN optical spectrum in VASP, 4 runs (98 to 102 atoms): 449 to 652 s each on 16 vCPUs (AMD EPYC).", "r²SCAN response to a field in VASP, with no result: 4,957 s on 16 vCPUs (AMD EPYC)."]}